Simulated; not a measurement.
{"formula": "EuWO4", "space_group": "I4_1/a", "property": "refractive index and optical absorption", "method": {"name": "r²SCAN by independent particles, moved to HSE06's gap, without excitons, local fields, phonons or spin–orbit coupling", "program": "dft", "known_error": "In our test on PbTe, whose gap spin–orbit coupling nearly closes, this method falsely made it a solar cell of 28% efficiency."}, "notes": ["Spin–orbit coupling, which is left out, may change the gap and this spectrum.", "The onsets share the error of HSE06's gap. In our tests on three rock-salt chalcogenides of divalent europium, HSE06's gap was 1 to 1.5 eV narrower than the measured one, and we have no test on its other compounds.", "The remaining notes are on the crystal's structure and ground state.", "r²SCAN can make the volume of a compound of divalent Eu 5% too small.", "r²SCAN puts europium's filled 4f states too high, so the real gap may be much wider than r²SCAN's.", "The ground state's two gaps alone don't show whether spin–orbit coupling has inverted the bands.", "With spin–orbit coupling a gap in r²SCAN is usually too narrow, unless the bands are inverted, so it needn't be nearer the real one than the gap without.", "r²SCAN can choose the wrong magnetic order, or give one to a crystal that really has none."], "caution": "Some of these results are doubtful; see the notes after them.", "values": {"refractive_index_at_long_wavelengths": 2.44, "electronic_permittivity": 5.96, "refractive_index_at_589_nm": 2.16, "refractive_index_at_589_nm_by_polarisation": {"across c": 2.02, "along c": 2.54}, "birefringence_at_long_wavelengths": 0.111, "birefringence_at_589_nm": 0.526, "abbe_number": null, "onset_of_direct_absorption_at_1_per_μm_eV": 1.74, "onset_above_band_gap_eV": 0.07, "onset_of_direct_absorption_at_10_per_μm_eV": 1.82, "direct_absorption_at_589_nm_per_μm": 33, "efficiency_of_an_ideal_solar_cell_0.5_μm_thick_by_direct_absorption_percent": 25.1}, "measured": ["Measured: electronic permittivity 3.24 (scheelite type)."], "structure": {"origin_choice": 2, "cell": {"a": 5.38, "c": 11.735}, "sites": [["Eu", "4a", 0, 0.25, 0.125], ["W", "4b", 0, 0.25, 0.625], ["O", "16f", 0.147, 0.012, 0.7085]], "relaxed_in": "r²SCAN", "starting_structure": "a calculated one from the Open Quantum Materials Database"}, "ground_state": {"method": "r²SCAN", "program": "dft", "energy_above_hull_meV_per_atom": 0, "magnetic_order": "ferromagnetic"}, "notes_on_the_results": {"notes": ["Spin–orbit coupling takes much of r²SCAN's gap, so this spectrum, which lacks it, may be far from the real one.", "Every transition is moved up by 1.41 eV, which makes the least direct gap 1.67 eV, as in HSE06. That is also its band gap.", "The transition across r²SCAN's least direct gap, at Γ, is forbidden or nearly so: its Kane energy 2|p|²/m is under 0.01 eV. No transition at that point up to 3.0 eV higher has a mean Kane energy of 1 eV.", "The polarisations' onsets lie close together: their spread, from where one reaches 1 per μm to where all do, is 0.08 eV.", "Up to 9 eV, the mean ε₂, smoothed by 0.1 eV, has peaks of 9.9 at 2.0 eV, 1.7 at 3.7 eV, 0.49 at 5.3 eV and 6.9 at 7.2 eV.", "Light of 589 nm lies above the direct gap, so the index there is the real part of a complex one, which we haven't tested and which can change fast with the wavelength. The mean index doesn't rise from 656 nm to 486, where it is 3.88 and 1.36, so it has no Abbe number.", "Sunlight (AM1.5G) offers 23.5 mA/cm² above the band gap of 1.67 eV, of which a film 500 nm thick on a mirror, with no reflection at its front, absorbs 20.0. With only the radiative loss of a perfect absorber with that gap, a film's efficiency would be 25.1%. That is as uncertain as the absorption near the edge.", "The shift exceeds the gap that it corrects, so the strength of the absorption near the edge is uncertain. Where that absorption is strong, the index is uncertain too, even at long wavelengths. In a magnet one shift for all transitions is crude, and those within an ion's own shell, which colour many such crystals, are missing. If p, d or f levels of W form a band edge, spin–orbit coupling mixes them, which can brighten a weak or forbidden transition, though not one that parity forbids. r²SCAN misplaces the f levels of Eu, so the transitions from or to them are unreliable.", "The remaining notes are on the crystal's structure and ground state.", "Learned potentials relaxed some other structures of this formula and put them higher, and DFT didn't calculate them, so one may still be lower."]}, "run_times": {"this_property": ["HSE06 single point with band energies (12 atoms, 4×4×4 k-mesh, bands at 2 k-points, spin-polarised): 39 s on 16 vCPUs (Intel Xeon).", "r²SCAN single point with independent-particle optics (12 atoms, 432 k-points, 133 bands, k·p interpolation between the k-points, spin-polarised): 36 s on 16 vCPUs (AMD EPYC).", "r²SCAN single point with independent-particle optics (12 atoms, 432 k-points, 1 k-point for the optics, 49 empty bands, spin-polarised): 30 s on 16 vCPUs (AMD EPYC).", "Together these used 28 vCPU-minutes."]}}